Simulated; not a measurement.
{"material": "amorphous SiO₂/largely crystalline HfO₂ with an oxide layer of 75% Ga and 25% Y", "family": "dipole layers between amorphous silica and largely crystalline hafnia", "design": {"dopant": "Ga", "codopant": "Y", "share": 25}, "added_cations_1e14_per_cm2": {"Ga": 5.44, "Y": 1.81}, "method": "Learned potentials made this structure. NEP89 quenched the two films, and PET-MAD relaxed them, and then, with every mass set to 25 u, melted the middle of the stack at 5000 K, held it at 3200 K for 4.5 ps, cooled it to 1400 K in 9 ps and then to 100 K, and relaxed it. r²SCAN at 500 eV (PAW, Γ point, dipole correction) then relaxed it for up to 12 steps, towards 0.12 eV/Å. Atoms tagged 0 stayed where the potentials put them, and those tagged 2 moved as one body. The undoped stacks' and crystalline oxides' values were calculated beforehand in the DFT code, with the same PAW files. A threshold shift is the vacuum step of a blank, which is the same stack with a layer of HfO₂, less this stack's.", "check_against_measurements": "This method missed its check: for six elements, differences between mean shifts were 0.32 V off, where 0.25 was allowed and predicting no change gives 0.44. That supports a large change's direction, and not its size. The other quantities are unchecked. No measured shift was compared for Ga. Measured with Y alone, in other stacks: −0.14 V for 0.1 nm of its oxide, and −0.22 V for 0.7 nm (Zheng et al., IEEE Transactions on Electron Devices, 2022).", "limits": "There is no silicon channel, gate metal or fixed charge, and the layer was put at the interface by hand. The potentials have no explicit long-range electrostatics. PET-MAD's energies favour large dipoles more than r²SCAN's do, so it probably exaggerates differences between layers. The slab's free faces can set its gap. The melt's height is fixed by an assumed volume for each oxide, which the added thickness mostly repeats.", "note": "This is one small glass. Its step scatters from glass to glass by 0.6 to 1.2 V, depending on the layer, so only the mean of many is a prediction. A state's shares are as the DFT code divides it among the atoms, and another division would give other shares.", "zero_of_the_shifts": "The blank only adds HfO₂ to HfO₂, which should shift nothing, yet its vacuum step lies 0.26 ± 0.05 V from that of the stack with no layer, for an unknown cause. So the zero of these shifts is unsure by about that much, and those from the blank were mostly more negative than the measured ones. This layer's mean shift is negative from the blank and positive from the stack with no layer, so the calculation doesn't show which way it moves a threshold.", "threshold_shift_of_all_cells_V": {"mean": -0.03, "standard_error": 0.063, "cells": 128, "mean_from_the_stack_with_no_layer": 0.234}, "r2SCAN": {"vacuum_step_hafnia_less_silica_eV": -1.173, "slab_gap_eV": 4.208, "highest_filled_state_shares": {"O": 0.95, "Si": 0.0, "Hf": 0.05, "Ga": 0.0, "Y": 0.0}, "lowest_empty_state_shares": {"O": 0.56, "Si": 0.04, "Hf": 0.17, "Ga": 0.21, "Y": 0.02}, "threshold_shift_V": -0.103, "largest_force_left_eV_per_angstrom": 0.072, "dopants": {"Ga": {"effective_coordination_number": 4.02, "oxygen_bond_angstrom": 1.864, "share_of_its_oxygens_on_Si": 0.53, "share_of_its_oxygens_on_Hf": 0.42}, "Y": {"effective_coordination_number": 4.96, "oxygen_bond_angstrom": 2.246, "share_of_its_oxygens_on_Si": 0.44, "share_of_its_oxygens_on_Hf": 0.56}}, "Si_O_Si_bridges": 41, "oxygens_on_one_Si": 14, "O_O_bonds": 0}, "structure_from_the_learned_potentials": {"cell_angstrom": [10.5, 10.5, 29.0], "elements": "O O O O O O Si O Si Si Si O O O O O Si Si Si O O O O O O Si Si Si O O O Si O O O O Si O O O O Si O O O O Si Si O O Si Si O O Si O O O O O Si Si Si Si O O O Si O O O Si O O Hf O O Hf Hf Hf O O O Hf O O O O Hf O O O Hf O O Hf O O O O Hf O Hf O O Hf O O O O O O Hf Hf Hf O Hf Hf O O O Hf Hf O Hf O O O Hf O Hf O O O O O O O O Hf Hf O O Hf O O O O Ga O O O Ga Ga O O Ga Y Ga O Ga Y O O", "tags": "01000110010010111010110110011101111010000110111101110000110000011010101022221112112112212212212122211122122221112211111112221112121121212122221111111111111111111111", "positions_angstrom": [[2.609, 7.785, 8.452], [7.226, 7.199, 12.64], [5.663, 5.964, 8.668], [4.306, 8.141, 6.503], [8.296, 1.01, 6.34], [9.03, 8.557, 11.168], [8.493, 10.068, 11.374], [8.242, 5.737, 7.664], [5.286, 4.387, 8.602], [9.654, 4.487, 11.7], [10.488, 8.053, 6.617], [6.395, 3.799, 7.593], [3.716, 2.644, 11.988], [2.153, 3.563, 5.883], [5.048, 3.816, 10.093], [1.256, 9.818, 9.572], [3.714, 4.004, 11.063], [8.825, 5.439, 6.177], [1.286, 8.215, 9.324], [3.838, 4.085, 7.94], [4.904, 0.783, 10.641], [3.971, 5.268, 12.021], [0.274, 1.742, 6.173], [6.306, 4.555, 13.812], [3.123, 6.444, 16.515], [6.728, 1.001, 6.67], [0.624, 3.317, 6.418], [5.225, 0.281, 14.935], [7.575, 6.829, 10.005], [9.646, 0.571, 10.854], [6.477, 1.127, 8.298], [5.867, 0.172, 9.48], [8.112, 3.993, 11.892], [7.09, 10.104, 10.458], [6.313, 2.279, 12.414], [6.797, 8.0, 7.687], [1.017, 3.46, 9.535], [1.538, 8.068, 6.099], [9.853, 0.628, 8.368], [2.889, 5.972, 6.428], [6.051, 10.086, 6.246], [1.502, 8.113, 12.43], [1.204, 1.874, 9.789], [4.785, 4.361, 5.523], [4.795, 0.485, 13.304], [2.346, 4.142, 10.185], [4.913, 1.569, 12.075], [0.264, 0.578, 9.682], [9.567, 6.902, 5.879], [10.2, 4.003, 10.278], [10.291, 6.744, 14.63], [8.322, 7.132, 11.393], [9.976, 4.324, 5.848], [4.895, 9.647, 8.568], [7.15, 6.618, 8.481], [6.222, 2.207, 5.686], [0.879, 6.952, 13.472], [1.309, 7.626, 10.845], [7.487, 4.775, 5.414], [0.604, 3.731, 7.972], [3.409, 4.463, 6.406], [5.507, 8.925, 7.249], [6.265, 3.812, 5.972], [7.251, 3.372, 13.116], [0.708, 9.46, 12.841], [0.049, 7.833, 8.269], [9.508, 6.1, 11.646], [2.859, 7.511, 6.868], [0.108, 3.984, 12.89], [9.984, 9.557, 6.268], [8.338, 10.279, 12.974], [9.77, 0.587, 6.761], [8.816, 3.545, 21.572], [1.823, 8.796, 21.579], [7.066, 10.209, 22.057], [3.566, 1.15, 23.586], [0.043, 4.764, 19.86], [3.598, 0.674, 17.976], [1.796, 3.163, 19.409], [5.318, 2.296, 23.16], [3.083, 8.252, 12.723], [5.237, 4.763, 18.046], [3.571, 8.841, 23.537], [0.011, 1.716, 16.876], [7.305, 6.819, 16.187], [1.819, 6.074, 21.769], [7.069, 6.4, 23.581], [9.391, 7.442, 18.033], [7.067, 4.959, 22.056], [1.818, 3.546, 21.574], [1.485, 6.927, 18.797], [5.321, 3.543, 21.573], [3.567, 10.208, 22.06], [7.08, 10.004, 19.919], [8.817, 8.794, 21.575], [6.898, 5.924, 18.192], [0.069, 6.4, 23.583], [5.316, 0.822, 21.771], [7.068, 1.151, 23.582], [1.864, 4.532, 17.816], [0.045, 5.747, 18.08], [8.196, 9.677, 17.528], [8.817, 2.297, 23.157], [3.569, 3.591, 23.531], [5.193, 7.261, 17.912], [1.82, 7.545, 23.161], [1.818, 0.823, 21.771], [0.067, 1.151, 23.584], [3.57, 6.398, 23.582], [3.499, 2.129, 19.611], [9.587, 8.214, 14.998], [3.483, 4.632, 19.949], [0.068, 10.21, 22.06], [3.568, 4.959, 22.055], [8.699, 8.869, 19.441], [5.362, 9.873, 17.852], [5.248, 3.25, 19.434], [3.51, 6.038, 18.467], [7.037, 4.71, 19.907], [2.602, 9.315, 17.652], [6.462, 1.012, 15.651], [5.319, 7.546, 23.157], [1.818, 2.296, 23.159], [0.067, 8.842, 23.535], [5.37, 8.661, 19.471], [3.618, 10.048, 19.893], [7.014, 2.171, 19.453], [8.818, 0.82, 21.769], [1.971, 8.74, 19.457], [5.316, 8.794, 21.572], [6.899, 0.911, 17.631], [3.888, 0.269, 15.851], [5.319, 6.071, 21.767], [8.616, 2.027, 17.522], [7.065, 8.842, 23.532], [0.284, 3.421, 15.897], [7.068, 3.593, 23.533], [7.147, 7.457, 19.491], [0.065, 3.593, 23.53], [0.068, 4.961, 22.056], [8.818, 7.546, 23.16], [8.819, 6.073, 21.769], [0.082, 9.602, 19.815], [8.702, 3.285, 19.357], [8.673, 4.798, 17.924], [5.166, 1.99, 17.781], [10.273, 0.454, 15.433], [0.517, 6.086, 15.955], [8.504, 8.194, 16.514], [3.164, 4.188, 14.728], [1.875, 1.704, 17.685], [5.129, 6.743, 14.329], [4.374, 5.12, 13.797], [7.052, 6.244, 14.352], [5.625, 9.191, 14.777], [10.477, 2.288, 19.202], [9.743, 3.817, 14.47], [5.159, 8.385, 12.825], [2.118, 4.953, 15.931], [3.667, 7.507, 19.847], [9.886, 9.982, 13.968], [4.166, 8.345, 16.238], [9.029, 5.701, 14.402], [8.236, 2.857, 14.273]]}, "structure_after_r2SCAN": {"cell_angstrom": [10.5, 10.5, 29.0], "elements": "O O O O O O Si O Si Si Si O O O O O Si Si Si O O O O O O Si Si Si O O O Si O O O O Si O O O O Si O O O O Si Si O O Si Si O O Si O O O O O Si Si Si Si O O O Si O O O Si O O Hf O O Hf Hf Hf O O O Hf O O O O Hf O O O Hf O O Hf O O O O Hf O Hf O O Hf O O O O O O Hf Hf Hf O Hf Hf O O O Hf Hf O Hf O O O Hf O Hf O O O O O O O O Hf Hf O O Hf O O O O Ga O O O Ga Ga O O Ga Y Ga O Ga Y O O", "tags": "01000110010010111010110110011101111010000110111101110000110000011010101022221112112112212212212122211122122221112211111112221112121121212122221111111111111111111111", "positions_angstrom": [[2.609, 7.785, 8.452], [7.193, 7.2, 12.559], [5.663, 5.964, 8.668], [4.306, 8.141, 6.503], [8.296, 1.01, 6.34], [8.989, 8.583, 11.096], [8.423, 10.081, 11.333], [8.242, 5.737, 7.664], [5.286, 4.387, 8.602], [9.573, 4.489, 11.609], [10.488, 8.053, 6.617], [6.395, 3.799, 7.593], [3.649, 2.695, 11.933], [2.153, 3.563, 5.883], [5.024, 3.829, 10.087], [1.232, 9.818, 9.592], [3.658, 4.047, 11.003], [8.825, 5.439, 6.177], [1.28, 8.22, 9.31], [3.838, 4.085, 7.94], [4.788, 0.861, 10.488], [3.907, 5.336, 11.924], [0.274, 1.742, 6.173], [6.196, 4.484, 13.685], [2.937, 6.333, 16.191], [6.728, 1.001, 6.67], [0.624, 3.317, 6.418], [5.099, 0.22, 14.697], [7.543, 6.836, 9.991], [9.582, 0.589, 10.835], [6.477, 1.127, 8.298], [5.823, 0.195, 9.452], [8.022, 4.021, 11.788], [6.996, 10.113, 10.467], [6.252, 2.235, 12.241], [6.797, 8.0, 7.687], [0.972, 3.456, 9.529], [1.538, 8.068, 6.099], [9.853, 0.628, 8.368], [2.889, 5.972, 6.428], [6.051, 10.086, 6.246], [1.462, 8.069, 12.376], [1.172, 1.878, 9.822], [4.785, 4.361, 5.523], [4.678, 0.449, 13.089], [2.289, 4.178, 10.139], [4.816, 1.588, 11.94], [0.236, 0.58, 9.698], [9.567, 6.902, 5.879], [10.118, 3.996, 10.196], [10.163, 6.661, 14.432], [8.308, 7.153, 11.348], [9.976, 4.324, 5.848], [4.895, 9.647, 8.568], [7.15, 6.618, 8.481], [6.222, 2.207, 5.686], [0.82, 6.883, 13.352], [1.318, 7.583, 10.798], [7.487, 4.775, 5.414], [0.604, 3.731, 7.972], [3.409, 4.463, 6.406], [5.507, 8.925, 7.249], [6.265, 3.812, 5.972], [7.157, 3.328, 12.976], [0.659, 9.415, 12.741], [0.049, 7.833, 8.269], [9.485, 6.109, 11.565], [2.859, 7.511, 6.868], [0.029, 3.958, 12.782], [9.984, 9.557, 6.268], [8.255, 10.258, 12.923], [9.77, 0.587, 6.761], [8.635, 3.434, 21.246], [1.642, 8.685, 21.253], [6.886, 10.098, 21.731], [3.386, 1.039, 23.26], [-0.148, 4.656, 19.558], [3.448, 0.586, 17.675], [1.66, 3.06, 19.12], [5.137, 2.186, 22.834], [3.021, 8.222, 12.753], [5.068, 4.682, 17.722], [3.391, 8.73, 23.211], [-0.138, 1.654, 16.688], [7.185, 6.764, 15.964], [1.639, 5.963, 21.443], [6.888, 6.289, 23.255], [9.264, 7.387, 17.764], [6.887, 4.848, 21.73], [1.638, 3.435, 21.249], [1.315, 6.836, 18.512], [5.14, 3.432, 21.247], [3.387, 10.098, 21.735], [6.905, 9.924, 19.597], [8.637, 8.683, 21.249], [6.712, 5.849, 17.884], [-0.111, 6.289, 23.258], [5.136, 0.711, 21.446], [6.888, 1.04, 23.256], [1.715, 4.444, 17.556], [-0.122, 5.664, 17.805], [8.047, 9.631, 17.243], [8.636, 2.186, 22.831], [3.389, 3.481, 23.205], [5.005, 7.18, 17.585], [1.64, 7.434, 22.835], [1.638, 0.713, 21.445], [-0.113, 1.041, 23.258], [3.389, 6.287, 23.256], [3.357, 2.028, 19.336], [9.466, 8.13, 14.77], [3.317, 4.538, 19.629], [-0.112, 10.1, 21.734], [3.388, 4.848, 21.729], [8.531, 8.797, 19.139], [5.212, 9.801, 17.546], [5.076, 3.172, 19.117], [3.335, 5.957, 18.149], [6.854, 4.624, 19.589], [2.438, 9.216, 17.33], [6.319, 0.976, 15.395], [5.138, 7.435, 22.831], [1.638, 2.186, 22.833], [-0.113, 8.731, 23.209], [5.192, 8.571, 19.14], [3.439, 9.952, 19.568], [6.84, 2.091, 19.166], [8.637, 0.71, 21.443], [1.793, 8.651, 19.13], [5.136, 8.683, 21.246], [6.74, 0.846, 17.375], [3.737, 0.19, 15.569], [5.138, 5.96, 21.441], [8.439, 1.992, 17.239], [6.885, 8.732, 23.206], [0.199, 3.349, 15.698], [6.888, 3.482, 23.207], [6.974, 7.385, 19.162], [-0.115, 3.482, 23.204], [-0.113, 4.85, 21.731], [8.638, 7.435, 22.834], [8.638, 5.962, 21.444], [-0.088, 9.537, 19.503], [8.526, 3.217, 19.04], [8.498, 4.743, 17.615], [4.996, 1.919, 17.481], [10.18, 0.324, 15.323], [0.362, 5.974, 15.738], [8.37, 8.145, 16.263], [3.066, 4.053, 14.526], [1.741, 1.638, 17.428], [5.042, 6.692, 14.173], [4.273, 5.068, 13.698], [6.948, 6.176, 14.18], [5.521, 9.138, 14.54], [10.311, 2.198, 18.896], [9.606, 3.764, 14.323], [5.089, 8.293, 12.626], [1.941, 4.79, 15.676], [3.493, 7.423, 19.528], [9.819, 9.907, 13.842], [3.961, 8.254, 15.888], [8.893, 5.628, 14.211], [8.137, 2.769, 14.111]]}, "run_times": ["melt and quench of 2 cells with the learned potential PET-MAD, 64 runs (164 atoms): 2,656 to 9,174 s each on 4 vCPUs (AMD EPYC, Intel Xeon).", "r²SCAN relaxation, 128 runs (164 atoms): 116 to 869 s each on 16 vCPUs (AMD EPYC, Intel Xeon).", "HSE06 single point, 4 runs (164 atoms): 796 to 1,583 s each on 16 vCPUs (Intel Xeon)."]}